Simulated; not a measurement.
{"formula": "Ti", "space_group": "P6_3/mmc", "property": "the elastic constants, and the bulk, shear and Young's moduli", "method": {"name": "small strains, starting from the crystal as relaxed in optB88-vdW", "program": "VASP 6.6.1", "run_in": "optB88-vdW", "as_run": ["VASP strained the relaxed crystal, in optB88-vdW."], "in_general": "The cell is strained slightly along each independent direction, its atoms are relaxed, and the elastic constants are read from the stresses, in the ground state's own method and magnetic order. The moduli are Hill's means for a dense polycrystal at 0 K. They say how a perfect crystal gives at first, and nothing of when it yields or breaks. Our DFT code, VASP or ABINIT gives the forces and stresses, and our own scripts fit the constants to them. Outside our DFT code they also relax the atoms, and they correct VASP's stress for its cutoff."}, "notes": ["VASP strained the relaxed crystal, in optB88-vdW."], "structure": {"cell": {"a": 2.92, "c": 4.62}, "sites": [["Ti", "2c", "1/3", "2/3", 0.25]], "relaxed_in": "optB88-vdW", "starting_structure": "a measured one from the Crystallography Open Database"}, "values": {"bulk_modulus_in_GPa": 116, "shear_modulus_in_GPa": 45, "Young's_modulus_in_GPa": 120}, "notes_on_the_results": {"notes": ["Elastic constants in GPa (atoms relaxed under strains of about 2%, x along a and y in the plane of a and b): C₁₁ = 179, C₁₂ = 83.1, C₁₃ = 81.7, C₃₃ = 189, C₄₄ = 39.9.", "A polycrystal, by Hill's mean: bulk modulus 116 GPa, shear modulus 45.3 GPa, Young's modulus 120 GPa, Poisson's ratio 0.33."]}, "run_times": {"this_calculation": ["The learned potential PET-OMat, finite-difference Hessian to precondition DFT's relaxation, 4 runs (2 atoms): 1 to 9 s each on 4 vCPUs (Intel Xeon), summing to 20 s.", "VASP, optB88-vdW relaxation in a fixed cell for the elastic constants, 4 runs (2 atoms, 14,112 k-points): from 76 s (1 step) to 23 min (4 steps) on 16 vCPUs, summing to 38 min.", "Together these used 10 vCPU-hours."]}}